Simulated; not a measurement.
{"formula": "TiSnS3", "space_group": "Pnma", "property": "Seebeck coefficient against doping and temperature", "of": {"carriers": "electrons"}, "method": {"name": "Boltzmann equation at a constant relaxation time, on HSE06's bands with spin–orbit coupling, as our own script fitted them to its levels and r²SCAN's", "program": "The DFT code and BoltzTraP2 26.3.1", "known_error": "In our tests on 16 doped crystals with gaps under 1 eV in r²SCAN, it missed 66 measured coefficients by 20 μV/K in the median, and nine in ten by under 70. Our checks add no k-points between the lines that a note describes, so a value can occasionally be off by several times what they show, above all where many bands cross near an edge, as in a supercell."}, "notes": ["Each mass is that of one parabolic band with as many electrons and the same conductivity or Seebeck coefficient. Those are of the electrons alone, and count the undoped crystal's own among them.", "While one sign of carrier conducts, the coefficient depends on how the relaxation time changes with energy, and not on its length. The second set of values has scattering in proportion to the density of states, which in doped crystals missed measurements by more, nearly always falling short, and sometimes had the wrong sign.", "Doping only moves the Fermi level in the static crystal's bands, which is crude at 10²¹ per cm³. Phonon drag and polarons are left out, and whether the crystal can be so doped or so heated isn't calculated."], "caution": "Some of these results are doubtful; see the notes after them.", "values": {"net_doping_per_cm3": [1e+18, 1e+19, 1e+20, 1e+21], "seebeck_coefficient_microvolt_per_K": {"300 K": [-614, -416, -222, -59], "600 K": [-684, -494, -298, -122], "900 K": [-75, -501, -348, -165]}, "seebeck_coefficient_with_scattering_by_density_of_states_microvolt_per_K": {"300 K": [-580, -383, -195, -33], "600 K": [-618, -456, -260, -71], "900 K": [315, -336, -298, -109]}, "seebeck_coefficient_by_axis_microvolt_per_K": {"a": {"300 K": [-583, -386, -195, -101], "600 K": [-639, -498, -305, -139], "900 K": [390, -323, -350, -162]}, "b": {"300 K": [-618, -420, -225, -55], "600 K": [-688, -494, -297, -120], "900 K": [-332, -525, -348, -165]}, "c": {"300 K": [-582, -385, -197, -106], "600 K": [-646, -501, -308, -134], "900 K": [424, -312, -353, -166]}}, "conductivity_over_relaxation_time_1e18_per_ohm_m_s": {"300 K": [0.028, 0.28, 2.7, 22], "600 K": [0.024, 0.24, 2.3, 20], "900 K": [0.078, 0.21, 2.0, 18]}, "conductivity_over_relaxation_time_by_axis_1e18_per_ohm_m_s": {"a": {"300 K": [0.0059, 0.059, 0.53, 4.1], "600 K": [0.0047, 0.045, 0.44, 4.2], "900 K": [0.052, 0.049, 0.4, 3.7]}, "b": {"300 K": [0.074, 0.74, 7.3, 59], "600 K": [0.064, 0.64, 6.3, 54], "900 K": [0.15, 0.57, 5.4, 48]}, "c": {"300 K": [0.0031, 0.031, 0.28, 2.5], "600 K": [0.0026, 0.025, 0.24, 2.3], "900 K": [0.03, 0.027, 0.22, 2.0]}}, "undoped_seebeck_coefficient_microvolt_per_K": {"600 K": 180, "900 K": 112}, "undoped_seebeck_coefficient_with_scattering_by_density_of_states_microvolt_per_K": {"600 K": 582, "900 K": 392}, "undoped_seebeck_coefficient_by_axis_microvolt_per_K": {"a": {"600 K": 667, "900 K": 450}, "b": {"600 K": -238, "900 K": -162}, "c": {"600 K": 681, "900 K": 483}}, "undoped_conductivity_over_relaxation_time_1e18_per_ohm_m_s": {"600 K": 0.0034, "900 K": 0.081}, "undoped_conductivity_over_relaxation_time_by_axis_1e18_per_ohm_m_s": {"a": {"600 K": 0.0032, "900 K": 0.067}, "b": {"600 K": 0.0056, "900 K": 0.14}, "c": {"600 K": 0.0016, "900 K": 0.039}}, "undoped_carriers_of_each_sign_per_cm3": {"600 K": 5.2e+16, "900 K": 1.4e+18}, "fermi_level_above_the_conduction_band_bottom_eV": {"300 K": [-0.12, -0.06, 0.0, 0.13], "600 K": [-0.3, -0.18, -0.06, 0.11], "900 K": [-0.45, -0.32, -0.14, 0.07]}, "conductivity_mass_in_electron_masses": {"300 K": [1.0, 1.0, 1.0, 1.3], "600 K": [1.2, 1.2, 1.2, 1.4], "900 K": [1.4, 1.4, 1.4, 1.6]}, "seebeck_mass_in_electron_masses": {"300 K": [2.6, 2.5, 2.5, 2.0], "600 K": [2.3, 2.3, 2.3, 2.3], "900 K": [2.3, 2.3, 2.3, 2.3]}, "highest_power_factor_over_relaxation_time_1e10_W_per_m_K2_s": {"300 K": 14, "600 K": 31, "900 K": 49}, "doping_at_that_power_factor_per_cm3": {"300 K": 2e+20, "600 K": 6e+20, "900 K": 1e+21}, "seebeck_coefficient_at_that_power_factor_microvolt_per_K": {"300 K": -166, "600 K": -157, "900 K": -165}, "gap_of_these_bands_eV": 0.82}, "structure": {"cell": {"a": 8.971, "b": 3.563, "c": 13.435}, "sites": [["Ti", "4c", 0.1566, 0.25, 0.0477], ["Sn", "4c", 0.0454, 0.25, 0.6714], ["S", "4c", 0.0139, 0.25, 0.8946], ["S", "4c", 0.1795, 0.25, 0.4915], ["S", "4c", 0.2581, 0.25, 0.2146]], "relaxed_in": "r²SCAN+rVV10", "starting_structure": "a calculated one from the Alexandria database"}, "ground_state": {"method": "r²SCAN+rVV10", "program": "dft", "energy_above_hull_meV_per_atom": 0, "magnetic_order": "none"}, "notes_on_the_results": {"notes": ["The bands are r²SCAN's, corrected by a fit to HSE06's own levels at 36 k-points. Near the edges the fit misses a point that is left out of it by about 2 meV, on average.", "The bands have a gap of 0.82 eV, against a gap of 0.39 eV in r²SCAN with spin–orbit coupling. HSE06 was made self-consistent on a thin k-mesh, which can widen a narrow gap by about 0.05 eV.", "The sums count the calculated bands' states within 1.2 eV of the band edges, with BoltzTraP2's limit on the Fermi function's argument (fd._FD_XMAX) set to 60. For the second set, our script finds the mean squared velocity at each energy in bins of 0.005 meV, on up to eight randomly shifted k-meshes.", "BoltzTraP2 interpolated the bands from 585 k-points that symmetry leaves distinct, and misses further points near the edges by about 1 meV. The crystal's lattice planes lie up to 13.4 Å apart, so each k-point near a band edge was put on a line of 16 across the zone, at right angles to those planes. As a check, the sums were repeated with lines of half as many, and with a Fourier series that is smoother from one line to the next, each time with other random shifts. That changes the given tables of Seebeck coefficients and conductivities by 4% or less, with a coefficient's size taken as at least 86 μV/K and at most 500.", "The undoped crystal's own electrons and holes change the coefficient by 10 μV/K or more up to 10¹⁹ per cm³ at 900 K, and the second set's often at heavier doping and lower temperature too. Those values hang on the gap, and on giving electrons and holes the same relaxation time.", "The undoped values hang on the gap, and the coefficient above all on the assumption that electrons and holes have the same relaxation time. At 600 K they hold only for a perfect crystal, since a real one's defects can outnumber so few carriers. At 300 K so few carriers cross the gap that they aren't given.", "The values without an axis are for grains of all orientations side by side. It can conduct under 5% as well along c as it does at best, so the coefficient there is of little use, and a few carriers of the other sign can set it.", "The highest power factor is sought among the dopings of 10¹⁷ to 10²¹ per cm³ that give the coefficient the carriers' own sign, and leave the Fermi level within 0.5 eV of the gap. At 900 K it is still rising at one of those limits.", "The remaining notes are on the crystal's structure and ground state.", "In r²SCAN+rVV10, a gap as narrow as this crystal's is often half the real one, or less."]}, "run_times": {"this_property": ["r²SCAN single point, 2 runs (20 atoms): 10 s (20 k-points) and 19 s (84 k-points) on 4 vCPUs (AMD EPYC).", "r²SCAN single point with band energies (20 atoms, 60 k-points, bands at 88 k-points): 17 s on 16 vCPUs (AMD EPYC).", "r²SCAN single point with band energies (20 atoms, 60 k-points, bands at 12 k-points): 22 s on 4 vCPUs (AMD EPYC).", "r²SCAN+SOC single point with band energies, 7 runs (20 atoms, 48 k-points): from 14 s (bands at 4 k-points) to 85 s (bands at 75 k-points) on 16 vCPUs, summing to 3.8 min.", "Gaussian-process model of a hybrid's correction to the bands, 3 runs: 2 to 3 s each on 4 vCPUs (AMD EPYC), summing to 7 s.", "HSE06+SOC single point with band energies, 3 runs (20 atoms, 10 k-points, light settings): from 2.1 min (bands at 9 k-points) to 2.8 min (bands at 12 k-points) on 32 vCPUs (Intel Xeon), summing to 7.0 min.", "r²SCAN+SOC single point with band energies, 5 runs (20 atoms, 48 k-points): from 67 s to 7.3 min (both of those: bands at 79 k-points) on 16 vCPUs (Intel Xeon), summing to 18 min.", "BoltzTraP2, band interpolation and Boltzmann transport, 3 runs (20 atoms, 18 bands): from 6 s (309 irreducible k-points) to 17 s (585 irreducible k-points) on 4 vCPUs (AMD EPYC), summing to 36 s.", "Together these used 9.7 vCPU-hours."]}}